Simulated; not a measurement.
{"formula": "In0.625Rh0.375N", "space_group": "P6_3mc", "property": "random alloy", "of": {"alloy": "In1-xRhxN", "x": 0.375}, "method": {"name": "r²SCAN on a special quasirandom cell of 64 atoms, at 0 K and without the entropy of mixing", "program": "The DFT code, and icet 4.0 for the arrangement", "known_error": "We have no test on such alloys, and in our tests on eight alloys of two metals, the mixing energy missed the measured or fitted one by 17 meV per atom on average, and by 48 in Cu–Au."}, "notes": ["The distances are means over each shared site's 4 nearest atoms in the structure that is given, and leave out any bond that the cell has formed since.", "The formation energy is relative to fcc Rh, tetragonal In and N₂ molecules."], "caution": "Some of these results are doubtful; see the notes after them.", "structure": {"cell": {"a": 3.417, "c": 5.605}, "sites": [[{"In": 0.625, "Rh": 0.375}, "2b", "1/3", "2/3", 0], ["N", "2b", "1/3", "2/3", 0.3708]], "relaxed_in": "r²SCAN", "starting_structure": "one between the relaxed InN and RhN, both begun in the structure of InN, which is a measured one from the Crystallography Open Database"}, "values": {"mixing_energy_meV_per_atom": 189.7, "interaction_parameter_eV_per_shared_site": 1.619, "formation_energy_eV_per_atom": 0.314, "density_g_per_cm3": 7.29, "volume_Å3_per_atom": 14.16, "volume_above_vegards_law_percent": -0.1, "mean_lengths_of_the_given_structures_bonds_Å": {"In–N": 2.17, "Rh–N": 2.03}}, "ground_state": {"method": "r²SCAN", "program": "dft", "energy_above_hull_meV_per_atom": 554}, "notes_on_the_results": {"notes": ["The cell didn't keep the structure that is given, since its atoms lie 0.29 Å (rms) from their sites, so its values are those of a distorted form.", "The cell has no gap in r²SCAN, so HSE06 wasn't run.", "By a learned potential, RhN would distort in this structure and gain 62 meV per atom. Its energy and volume leave that out, while the alloy's cell was free to distort, so the mixing energy may be too low, and the departure from Vegard's law may be the distortion's.", "Among measured and predicted phases the hull is of solid N2 (Pa-3), Rh5In6 (P-3m1) and RhIn3 (P4_2/mnm), and lies 364 meV per atom below the end members in this structure, from which the mixing energy is taken.", "The mixing energy takes the end members on the cell's own k-points, and would be 189.7 meV per atom with them on their usual meshes. In our tests on small cells of metals, the k-points left errors of up to 4 meV per atom in the mixing energy.", "Neither end member was found to have moments, and the cell was calculated without spin. Another cell, which was started with parallel spins on Rh, gave a mixing energy of 189.7 meV per atom, at x = 0.375.", "Two Rh atoms in the cell lie only 2.73 Å apart, against 3.27 for the nearest two of In, so its values may be those of bonded pairs.", "The structure is the supercell's average, in InN's symmetry, and the atoms lie up to 0.78 Å from its sites. A learned potential took the relaxation's first steps, and DFT finished it."]}, "run_times": {"this_property": ["r²SCAN single point, 3 runs (4 atoms): from 3 s (600 k-points, light settings) to 5 s (196 k-points, spin-polarised) on 4 vCPUs (AMD EPYC), summing to 12 s.", "r²SCAN relaxation (4 atoms, 847 k-points, 5 steps): 7 s on 4 vCPUs (AMD EPYC).", "r²SCAN relaxation (4 atoms, 4,332 k-points, 3 steps): 8 s on 16 vCPUs (AMD EPYC).", "r²SCAN single point with band energies, 2 runs (4 atoms, 847 k-points): 3 s (bands at 3 k-points) and 6 s (bands at 300 k-points) on 4 vCPUs (AMD EPYC).", "The learned potential PET-MAD, first guess at the structure, which DFT may not use (4 atoms): 13 s on 4 vCPUs (AMD EPYC).", "r²SCAN single point, 11 runs: from 5 s (4 atoms, 726 k-points, light settings) to 17 s (8 atoms, 432 k-points, spin-polarised, light settings) on 4 vCPUs (AMD EPYC), summing to 1.7 min.", "r²SCAN single point, 5 runs: from 8 s (8 atoms, 432 k-points, spin-polarised, light settings) to 3.6 min (64 atoms, 120 k-points) on 16 vCPUs (AMD EPYC), summing to 6.8 min.", "r²SCAN relaxation, 3 runs (4 atoms): from 7 s (405 k-points, 4 steps) to 14 s (882 k-points, 10 steps) on 4 vCPUs (AMD EPYC), summing to 30 s.", "r²SCAN relaxation, 4 runs: from 14 s (4 atoms, 5,292 k-points, 7 steps) to 7.9 min (64 atoms, 4×4×4 k-mesh, spin-polarised, 6 steps) on 16 vCPUs (AMD EPYC), summing to 20 min.", "r²SCAN single point with band energies (4 atoms, 1,183 k-points, bands at 348 k-points): 12 s on 4 vCPUs (AMD EPYC).", "r²SCAN single point with band energies, 3 runs (64 atoms, 4×4×4 k-mesh): from 2.1 min (bands at 30 k-points) to 6.2 min (bands at 176 k-points) on 16 vCPUs (AMD EPYC), summing to 12 min.", "The learned potential PET-OMat, relaxations of the shaken end members, with the choice of their supercell (64 atoms): 84 s on 4 vCPUs (AMD EPYC).", "icet and the learned potential PET-OMat, search for a special quasirandom structure, and its relaxation to start DFT from (64 atoms): 42 s on 4 vCPUs (AMD EPYC).", "r²SCAN relaxation, unconverged, 8 runs (64 atoms, 4×4×4 k-mesh): from 4.8 min (6 steps) to 23 min (spin-polarised, 7 steps) on 16 vCPUs (AMD EPYC), summing to 87 min.", "Together these used 34 vCPU-hours.", "Its runs, timed or not, include those on its pure end members."]}}